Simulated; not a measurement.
{"formula": "V6AlSb", "space_group": "Amm2", "property": "relaxed structure and formation energy", "method": {"name": "r²SCAN", "program": "dft", "known_error": "On magnetic metals in our tests, it missed measured formation enthalpies by 0.08 eV per atom and volumes by 2% on average. Its competing phases and elements may have used any of our builds. Put on one zero, their energies agreed within 0.13 meV per atom in nine of ten, but about one magnetic run in fifty ended in another state."}, "notes": ["A learned potential took the relaxation's first steps, and DFT finished it. No distortion of lower symmetry was looked for, except any that an order of spins or orbitals brings, so the crystal may be unstable against one.", "The values with spin–orbit coupling rest on a further run, with no atom moved and the spins started along c. All the others leave it out.", "The hull is built from a list of measured and predicted phases of these elements, in the same method. Most of those were relaxed by a learned potential and then loosely by DFT, which in a few left the potential's cell as it was.", "In our tests the cohesive energies of 22 transition metals missed by 0.4 eV per atom on average, and a compound carries its elements' errors in proportion.", "The states at the Fermi level are averaged over about 0.1 eV.", "A label such as V1 counts that element's sites, in the structure's order.", "The formation energy is relative to bcc V, fcc Al and rhombohedral Sb."], "caution": "Some of these results are doubtful; see the notes after them.", "structure": {"cell": {"a": 4.36, "b": 5.878, "c": 9.014}, "sites": [["V", "2a", 0, 0, 0], ["V", "2b", 0.5, 0, 0.2641], ["V", "4d", 0, 0.23, 0.2309], ["V", "4e", 0.5, 0.2486, 0.0308], ["Al", "2a", 0, 0, 0.4788], ["Sb", "2b", 0.5, 0, 0.7845]], "relaxed_in": "r²SCAN", "before_relaxation": {"source": "a calculated one from the Alexandria database", "space_group": "Amm2", "cell": {"a": 4.366, "b": 5.927, "c": 9.05}, "sites": [["V", "2a", 0, 0, 0], ["V", "2b", 0.5, 0, 0.2637], ["V", "4d", 0, 0.2287, 0.2303], ["V", "4e", 0.5, 0.2491, 0.0309], ["Al", "2a", 0, 0, 0.4791], ["Sb", "2b", 0.5, 0, 0.7843]]}}, "values": {"formation_energy_eV_per_atom": -0.185, "energy_above_hull_meV_per_atom": 93, "cohesive_energy_eV_per_atom": 4.46, "band_gap_eV": 0.0, "states_at_fermi_level_per_eV_per_atom": 0.5, "unenhanced_sommerfeld_coefficient_mJ_per_K2_per_mol_of_atoms": 1.19, "density_g_per_cm3": 6.53, "volume_Å3_per_atom": 14.44, "magnetic_order": "ferrimagnetic", "kind_of_order_is_decided_in_this_method": false, "net_moment_μB_per_formula_unit": 0.87, "formation_energy_with_spin_orbit_eV_per_atom": -0.185, "band_gap_with_spin_orbit_eV": 0.0, "states_at_fermi_level_with_spin_orbit_per_eV_per_atom": 0.51, "dimensions_of_bonding": 3, "is_polar": true, "nearest_neighbours_Å": {"V–V": 2.48, "V–Al": 2.61, "V–Sb": 2.66}, "neighbours": {"V1": "10 V at 2.48 to 3.23 Å, 2 Sb at 2.92 Å and 2 Al at 2.95 Å", "V2": "10 V (8 at 2.56 to 2.82 and 2 at 3.23 Å), 2 Al at 2.92 Å and 2 Sb at 2.94 Å", "V3": "8 V at 2.48 to 3.17 Å, 2 Al at 2.61 and 2.77 Å and 2 Sb at 2.74 Å", "V4": "8 V at 2.56 to 2.96 Å, 2 Sb at 2.66 and 2.72 Å and 2 Al at 2.68 Å [anticuboctahedron]", "Al": "12 V at 2.61 to 2.95 Å [anticuboctahedron]", "Sb": "12 V at 2.66 to 2.94 Å [anticuboctahedron]"}, "shortest_distances_of_other_pairs_Å": {"Al–Sb": 3.51}, "lowest_mixture_of_other_formulas": [{"formula": "V3Al", "space_group": "Fm-3m", "share_of_atoms": 0.5, "formation_energy_eV_per_atom": -0.278, "structure_is_from": "our own calculations"}, {"formula": "V3Sb", "space_group": "Pm-3n", "share_of_atoms": 0.5, "formation_energy_eV_per_atom": -0.278, "structure_is_from": "the Materials Project"}], "energy_above_that_mixture_meV_per_atom": 93}, "notes_on_the_results": {"notes": ["Another structure of this formula, one from the Materials Project in space group Pm-3, lies 30 meV per atom below the crystal. That structure has a formation energy of −0.216 eV per atom and 14.3 Å³ per atom, and is listed with 8 atoms in its primitive cell. On its own mesh of k-points, that structure's gap is zero in r²SCAN (a full calculation may find another magnetic order).", "The magnetic order is undecided, since the lowest states are too close to rank with confidence. DFT often gives a metal weak moments that the real one lacks, so this one's may not be real."]}, "run_times": {"relaxation_and_ground_state": ["The learned potential PET-OMat, first guess at the structure, which DFT may not use (8 atoms): 8 s on 4 vCPUs (Intel Xeon).", "r²SCAN single point, 3 runs (8 atoms, spin-polarised): from 66 s (96 k-points) to 2.6 min (420 k-points, light settings) on 4 vCPUs (Intel Xeon), summing to 6.0 min.", "r²SCAN single point, 2 runs (8 atoms, 420 k-points, spin-polarised, light settings): 91 s to 3.4 min each on 16 vCPUs (AMD EPYC).", "r²SCAN relaxation, 3 runs (8 atoms): from 14 s (320 k-points, 9 steps) to 38 s (320 k-points, spin-polarised, 7 steps) on 16 vCPUs, summing to 68 s.", "r²SCAN single point, 9 runs (8 atoms): from 16 s (420 k-points, light settings) to 1.7 min (420 k-points, spin-polarised, light settings) on 4 vCPUs (Intel Xeon), summing to 6.7 min.", "r²SCAN single point, 29 runs (spin-polarised): from 9 s (16 atoms, 210 k-points, light settings) to 69 s (16 atoms, 256 k-points, light settings) on 16 vCPUs, summing to 13 min.", "r²SCAN single point with band energies (8 atoms, 768 k-points, bands at 317 k-points, spin-polarised): 36 s on 16 vCPUs (AMD EPYC).", "r²SCAN single point with density of states (8 atoms, 216 k-points, 1,728-point k-mesh for the density of states, spin-polarised): 12 s on 16 vCPUs (AMD EPYC).", "r²SCAN+SOC single point with density of states (8 atoms, 216 k-points, 1,728-point k-mesh for the density of states): 94 s on 16 vCPUs (Intel Xeon).", "Together these used 6.5 vCPU-hours."]}}